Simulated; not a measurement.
{"formula": "InTiVF6", "space_group": "C2/c", "property": "relaxed structure and formation energy", "method": {"name": "r²SCAN+U (U = 1.4 eV on Ti and 1 eV on V)", "program": "dft", "known_error": "On oxides and halides with a U in our tests, it missed measured formation enthalpies by 0.03 eV per atom and volumes by 1% on average. Its competing phases and elements may have used any of our builds. Put on one zero, their energies agreed within 0.13 meV per atom in nine of ten, but about one magnetic run in fifty ended in another state."}, "notes": ["A learned potential took the relaxation's first steps, and DFT finished it. No distortion of lower symmetry was looked for, except any that an order of spins or orbitals brings, so the crystal may be unstable against one.", "The hull is built from a list of measured and predicted phases of these elements, in the same method. Most of those were relaxed by a learned potential and then loosely by DFT, which in a few left the potential's cell as it was.", "The energies of the metals with a U, and of O₂, F₂ and Cl₂, each have a shift that is fitted to measured formation enthalpies.", "In our tests on fluorides of Cr and Co, the method favoured the metal's higher valence by about 0.2 eV per metal atom, which bears on the energy above the hull.", "A label such as F1 counts that element's sites, in the structure's order.", "The crystal's structure is within 0.1 Å of space group P-31c.", "The formation energy is relative to tetragonal In, Ti's fitted energy, V's fitted energy and F₂'s fitted energy.", "Our list of phases has no other structure of this formula, so none was compared.", "Its gap is called direct or indirect in the zone of the magnetic cell, which is twice as large as the crystal's primitive cell and folds its bands.", "In our tests on five chlorides and bromides, the gap in r²SCAN with a U was up to 1.5 eV too narrow. We have tested no fluoride, whose gap may be several eV too narrow.", "r²SCAN+U can choose the wrong magnetic order, or give one to a crystal that really has none.", "With a U, an order of the d orbitals can distort a crystal far more than it really does."], "caution": "Some of these results are doubtful; see the notes after them.", "structure": {"cell": {"a": 5.479, "b": 9.568, "c": 11.656, "beta": 90.37}, "sites": [["In", "4a", 0, 0, 0], ["Ti", "4e", 0, 0.3359, 0.25], ["V", "4e", 0, 0.6692, 0.25], ["F", "8f", 0.1275, 0.4949, 0.1596], ["F", "8f", 0.1704, 0.191, 0.1597], ["F", "8f", 0.1913, 0.1818, 0.6567]], "relaxed_in": "r²SCAN+U (U = 1.4 eV on Ti and 1 eV on V)", "before_relaxation": {"source": "a calculated one from the Alexandria database", "space_group": "P-31c", "cell": {"a": 5.532, "c": 11.945}, "sites": [["In", "2b", 0, 0, 0], ["Ti", "2c", "1/3", "2/3", 0.25], ["V", "2d", "2/3", "1/3", 0.25], ["F", "12i", 0.0175, 0.3796, 0.1576]]}}, "values": {"formation_energy_eV_per_atom": -2.988, "energy_above_hull_meV_per_atom": 75, "band_gap_eV": 1.55, "gap_is_direct": true, "least_direct_gap_eV": 1.55, "density_g_per_cm3": 3.56, "volume_Å3_per_atom": 16.97, "magnetic_order": "antiferromagnetic", "kind_of_order_is_decided_in_this_method": true, "net_moment_μB_per_formula_unit": 0.0, "dimensions_of_bonding": 3, "is_polar": false, "nearest_neighbours_Å": {"Ti–F": 1.98, "V–F": 2.08, "In–F": 2.73}, "neighbours": {"In": "6 F (2 at 2.73 and 4 at 2.77 Å) [InF₆ octahedron, angles 79 to 101°]", "Ti": "6 F (4 at 1.98 and 2 at 2.01 Å) [TiF₆ octahedron, angles 80 to 95°]", "V": "6 F (2 at 2.08, 2 at 2.09 and 2 at 2.10 Å) [VF₆ octahedron, angles 75 to 97°]", "F1": "1 Ti at 1.98 Å, 1 V at 2.10 Å (Ti–F–V 103°) and 1 In at 2.77 Å", "F2": "1 Ti at 1.98 Å, 1 V at 2.09 Å (Ti–F–V 102°) and 1 In at 2.77 Å", "F3": "1 Ti at 2.01 Å, 1 V at 2.08 Å (Ti–F–V 102°) and 1 In at 2.73 Å"}, "shortest_distances_of_other_pairs_Å": {"Ti–V": 3.17}, "lowest_mixture_of_other_formulas": [{"formula": "TiVF6", "space_group": "R-3", "share_of_atoms": 0.889, "formation_energy_eV_per_atom": -3.446, "structure_is_from": "our own calculations"}, {"formula": "In", "share_of_atoms": 0.111}], "energy_above_that_mixture_meV_per_atom": 75}, "notes_on_the_results": {"notes": ["The crystal's relaxation began in space group P-31c with 18 atoms in the primitive cell, and didn't keep that symmetry.", "Through its 6 F, In shares corners with 6 Ti and 6 V. Through its 6 F, Ti shares edges with 3 V, and corners with 6 In. Through its 6 F, V shares edges with 3 Ti, and corners with 6 In.", "Occupations of the d shells' natural orbitals, out of 1 for each spin, with U = 1.4 eV on Ti and 1 eV on V: Ti, majority 0.99, 0.19, 0.18, 0.10, 0.09 and minority 0.17 × 2, 0.09, 0.08, 0.06; V, majority 1.00 × 2, 0.99, 0.11 × 2 and minority 0.10, 0.09, 0.04, 0.03 × 2.", "The electrons with a U may settle in several states, and this is the lowest that a search found in this cell. The orbitals with a U have less symmetry than the starting structure, and the atoms were free to follow."]}, "run_times": {"relaxation_and_ground_state": ["The learned potential PET-OMat, first guess at the structure, which DFT may not use (18 atoms): 12 s on 4 vCPUs (AMD EPYC).", "r²SCAN+U single point, 14 runs: from 14 s (18 atoms, 30 k-points, light settings) to 30 s (18 atoms, 32 k-points, spin-polarised) on 4 vCPUs (AMD EPYC), summing to 5.4 min.", "r²SCAN+U single point, 17 runs (spin-polarised, light settings): from 10 s (18 atoms, 50 k-points) to 22 s (36 atoms, 24 k-points) on 16 vCPUs (AMD EPYC), summing to 4.4 min.", "r²SCAN+U search for the lowest filling of the orbitals, 3 runs (spin-polarised, light settings): from 27 s (36 atoms, 4 k-points) to 4.3 min (18 atoms, 12 k-points) on 4 vCPUs (AMD EPYC), summing to 7.0 min.", "r²SCAN+U relaxation, 7 runs (spin-polarised): from 14 s (18 atoms, 30 k-points, 2 steps) to 79 s (36 atoms, 64 k-points, 5 steps) on 16 vCPUs (AMD EPYC), summing to 3.9 min.", "r²SCAN+U single point with band energies, 2 runs (36 atoms, 64 k-points, spin-polarised): 28 s (bands at 10 k-points) and 54 s (bands at 53 k-points) on 16 vCPUs (AMD EPYC).", "Together these used 3.4 vCPU-hours."]}}